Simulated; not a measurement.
{"reaction": "SnH3(SH) → SnH2 + H2S", "what": "Reductive elimination of H–SH from trihydrido(sulfanyl)tin, in the gas", "ligands": {"SH": "sulfanyl"}, "about": "Each species is calculated as one uncharged molecule in vacuum, in its lowest form found, whatever its form in a real solid, liquid or vapour. Molecules are chosen to fill series, and some have never been made.", "series": ["Reductive elimination of H–SH from MH3(SH), in the gas", "Reductive elimination of H–X from SnH3X, in the gas"], "method": {"program": "The DFT code, in Gaussian basis sets, with all electrons and scalar relativity (X2C).", "structures": "Shapes, conformers and spins were searched with the learned potential OrbMol-v2. The lowest few of each spin were then relaxed in PBE0-D3(BJ), which also gave the harmonic vibrations. That used x2c-TZVPPall on C and H, and the energies' basis on other atoms.", "energies": "Single points on those structures, each with a search for lower electronic states, in x2c-TZVPPall (quadruple zeta from K on) with added diffuse functions, and with no counterpoise correction. Open shells are unrestricted, and so is a singlet where that lowers it. Each species has the spin that is lowest in ωB97M-V, which is the main method. ωB97M(2) is a double hybrid.", "CCSD(T)": "On restricted Hartree–Fock orbitals, in x2c-TZVPPall, plus MP2's change on going to x2c-QZVPPall with added diffuse functions. Hf to Hg instead have cc-pwCVTZ-PP and cc-pwCVQZ-PP, with core potentials. The valence is correlated, with any shells just under it, and the rest is frozen. It isn't extrapolated to a complete basis.", "thermal_terms": "An ideal gas at 1 bar, of rigid rotors with PBE0-D3(BJ)'s unscaled harmonic vibrations. The entropy of modes under about 100 cm⁻¹ is damped by Grimme's formula. Only one conformer counts, so entropies and free energies of floppy molecules are rough. All the methods share these terms, and the spin–orbit shift.", "charges_and_bond_orders": "Intrinsic charges and spin populations come from the DFT code's own form of intrinsic atomic orbitals, and bond orders are Wiberg–Mayer indices in similar orbitals.", "spin_orbit_coupling": "Its shift is that of self-consistent two-component PBE0, in a triple-zeta basis with spin–orbit core potentials on heavy atoms. A light degenerate radical has its first-order lowering instead, and a free F, Cl or Br atom has its hydride's shift plus that lowering (an atom's from the DFT code's built-in PBE atom)."}, "check_against_measurements": "This reaction counts as unchecked, as the check had too few cases like it. On 16 measured enthalpies of reductive elimination (of H2, CH4, SiH4 or a halogen, mostly from groups 13 and 14), ωB97M-V is off by a mean of 11 kJ/mol (3.7%), and passes the marks that were set beforehand.", "check_of_the_search": "Of 139 random reactions that were searched again, with 2.5 times the effort and other random starts, 0 of 263 species and 2 of 32 saddles came out over 4 kJ/mol lower. The largest fall in a barrier was 41 kJ/mol (13%). The reaction enthalpies moved by a mean of 0.1 kJ/mol (0.04%). That leaves out 1 whose repeat hadn't ended.", "products_less_reactants": {"enthalpy_at_298_K_kJ_per_mol": {"ωB97M-V": 128.9, "PBE0-D3(BJ)": 136.9, "r²SCAN-D4": 140.1, "ωB97M(2)": 132.3, "CCSD(T)": 124.0}, "agreement": "The 5 values agree on its sign. They span 16 kJ/mol, or 13% of ωB97M-V's.", "its_parts_kJ_per_mol": {"ωB97M-V electronic energy": 136.3, "spin–orbit shift": -1.1, "PBE0-D3(BJ) zero-point energy": -11.1, "heating to 298 K": 4.8}, "PBE0-D3(BJ)_entropy_at_298_K_J_per_mol_K": 134, "ωB97M-V_Gibbs_energy_at_1_bar_kJ_per_mol": {"298 K": 89, "500 K": 62, "700 K": 36}, "D3(BJ)_dispersion's_part_of_PBE0's_value_kJ_per_mol": 5.6}, "barrier": {"path": "One step, in the reactant's spin, in which a hydrogen moves from the centre to the ligand, which leaves. No other mechanism was searched, and one may be faster.", "search": "It's the lowest found in 16 tries with the learned potential OrbMol-v2, refined in PBE0-D3(BJ). It was followed downhill to both sides in PBE0-D3(BJ) too.", "check_against_measurements": "This reaction counts as unchecked, as the check had too few cases like it. A check on 9 measured activation energies (of β-hydride elimination from alkyls of B, Al and Ga, and of the decay of SiH4, Si2H6 and GeH4) missed its marks, as only 5 gave a saddle in PBE0. With ωB97M-V added for such saddles, 9 of the same cases give one, and ωB97M-V is off by a mean of 10 kJ/mol (6.3%), and most on Si2H6, whose saddle lies under its products. Its changes between like molecules are 83% off, and too few are clear for a verdict.", "from_the_separate_reactants_to_the_saddle_without_tunnelling": {"enthalpy_at_298_K_kJ_per_mol": {"ωB97M-V": 193.3, "PBE0-D3(BJ)": 171.6, "r²SCAN-D4": 161.0, "ωB97M(2)": 194.6, "CCSD(T)": 180.6}, "agreement": "The 5 values agree on its sign. They span 34 kJ/mol, or 17% of ωB97M-V's.", "its_parts_kJ_per_mol": {"ωB97M-V electronic energy": 200.6, "spin–orbit shift": -0.2, "PBE0-D3(BJ) zero-point energy": -6.4, "heating to 298 K": -0.6}, "PBE0-D3(BJ)_entropy_at_298_K_J_per_mol_K": 3, "ωB97M-V_Gibbs_energy_at_1_bar_kJ_per_mol": {"298 K": 193, "500 K": 192, "700 K": 191}, "D3(BJ)_dispersion's_part_of_PBE0's_value_kJ_per_mol": -0.2}, "saddle_in_PBE0-D3(BJ)": {"imaginary_wavenumber_cm⁻¹": 1023, "breaking": [{"bond": "Sn–H", "length_Å": 1.787, "order": 0.68}, {"bond": "Sn–S", "length_Å": 2.668, "order": 0.85}], "forming": [{"bond": "S–H", "length_Å": 1.834, "order": 0.29}], "moving_hydrogen's_intrinsic_charge_e": 0.04, "centre's_intrinsic_charge_e": 0.4, "atoms_Å": "Sn 0.000 0.000 0.000; H -1.240 -0.366 -1.135; H 1.724 0.233 -0.406; H -0.658 1.127 1.119; S 1.452 1.767 -1.375; H 1.510 0.948 -2.437"}}, "rates": {"method": "Transition-state theory for this one path, with no tunnelling or recrossing. It's capped where the step or its reverse would outrun the collisions of hard spheres 5 Å across. It's the forward rate alone, in the high-pressure limit, so a small molecule at a reactor's pressure can be far slower, and a surface far faster. The rates aren't checked against measurements, and an error of 10 kJ/mol changes one 8-fold at 300 °C. The methods share their entropies, whose error can be tenfold too, and isn't in the spread.", "200 °C": {"log10_of_the_rate_per_s": {"ωB97M-V": -8.2, "PBE0-D3(BJ)": -5.8, "r²SCAN-D4": -4.6, "ωB97M(2)": -8.3, "CCSD(T)": -6.8}, "spread_across_methods_in_powers_of_ten": 3.7, "in_ωB97M-V": {"set_by": "the saddle", "ΔH_kJ_per_mol": 193, "log10_of_the_prefactor_of_exp(−ΔH/RT)_per_s": 13.1}}, "300 °C": {"log10_of_the_rate_per_s": {"ωB97M-V": -4.4, "PBE0-D3(BJ)": -2.4, "r²SCAN-D4": -1.4, "ωB97M(2)": -4.5, "CCSD(T)": -3.2}, "spread_across_methods_in_powers_of_ten": 3.1, "in_ωB97M-V": {"set_by": "the saddle", "ΔH_kJ_per_mol": 192, "log10_of_the_prefactor_of_exp(−ΔH/RT)_per_s": 13.1}}, "400 °C": {"log10_of_the_rate_per_s": {"ωB97M-V": -1.7, "PBE0-D3(BJ)": 0.0, "r²SCAN-D4": 0.8, "ωB97M(2)": -1.8, "CCSD(T)": -0.7}, "spread_across_methods_in_powers_of_ten": 2.6, "in_ωB97M-V": {"set_by": "the saddle", "ΔH_kJ_per_mol": 191, "log10_of_the_prefactor_of_exp(−ΔH/RT)_per_s": 13.1}}}, "species": [{"species": "SnH3(SH)", "name": "trihydrido(sulfanyl)tin", "formula": "H4SSn", "spin": "singlet", "starts_relaxed": {"by the learned potential": 24, "by DFT, until clearly higher": 4}, "in_PBE0-D3(BJ)": {"bonds_to_the_centre": [{"ligand": "H", "count": 3, "distances_Å": {"Sn–H": 1.707}, "bond_order": 0.92, "relaxed_force_constant_N_per_m": 220, "ligand's_intrinsic_charge_e": -0.14}, {"ligand": "SH", "count": 1, "distances_Å": {"Sn–S": 2.408}, "bond_order": 0.94, "relaxed_force_constant_N_per_m": 190, "ligand's_intrinsic_charge_e": -0.28}], "angles_degrees": {"H–Sn–H": [110, 111], "H–Sn–S": [105, 109, 110]}, "centre's_charge_e": {"intrinsic": 0.69, "Bader": 1.46}, "dipole_moment_D": 1.5, "highest_filled_level_eV": -7.29, "orbital_gap_eV": 6.51, "zero_point_energy_kJ_per_mol": 76.3, "entropy_at_298_K_J_per_mol_K": 301, "strongest_harmonic_infrared_bands_[cm⁻¹,km/mol]": [[355, 32], [684, 193], [709, 134], [1945, 254], [1966, 127]], "atoms_Å": "Sn 0.000 0.000 0.000; H -1.157 -0.933 -0.839; H 1.323 -0.975 0.462; H -0.691 0.790 1.341; S 0.784 1.779 -1.421; H 1.261 0.943 -2.356"}}, {"species": "SnH2", "name": "tin dihydride", "formula": "H2Sn", "spin": "singlet", "spins_tried": ["singlet", "triplet"], "starts_relaxed": {"by the learned potential": 18, "by DFT, until clearly higher": 6}, "in_PBE0-D3(BJ)": {"bonds_to_the_centre": [{"ligand": "H", "count": 2, "distances_Å": {"Sn–H": 1.774}, "bond_order": 0.97, "relaxed_force_constant_N_per_m": 176, "ligand's_intrinsic_charge_e": -0.16}], "angles_degrees": {"H–Sn–H": [91]}, "centre's_charge_e": {"intrinsic": 0.32, "Bader": 0.84}, "dipole_moment_D": 0.67, "highest_filled_level_eV": -6.62, "orbital_gap_eV": 3.63, "zero_point_energy_kJ_per_mol": 25.4, "entropy_at_298_K_J_per_mol_K": 230, "strongest_harmonic_infrared_bands_[cm⁻¹,km/mol]": [[786, 76], [1730, 846]], "atoms_Å": "Sn 0.000 0.000 0.000; H 1.169 0.105 -1.330; H 1.075 -1.102 0.882"}}, {"species": "H2S", "name": "hydrogen sulfide", "formula": "H2S", "smiles": "S", "spin": "singlet"}], "run_times": ["search over shapes, conformers and spins, with the learned potential OrbMol-v2, 3 runs (3 to 6 atoms): 14 to 27 s each on 4 vCPUs (AMD EPYC).", "PBE0-D3(BJ) relaxations and vibrations, in the DFT code, 3 runs (3 to 6 atoms): 8 to 136 s each on 4 vCPUs (AMD EPYC).", "single points in four functionals, with PBE0's charges and bond orders, in the DFT code, 4 runs (3 to 6 atoms): 10 to 59 s each on 4 vCPUs (AMD EPYC).", "PBE0 single points without and with spin–orbit coupling, in the DFT code, 4 runs (3 to 6 atoms): 3 to 6 s each on 4 vCPUs (AMD EPYC).", "CCSD(T) in a triple-zeta basis, and MP2 in a quadruple-zeta one, in the DFT code, 2 runs (6 atoms): 16 to 19 s each on 8 vCPUs (AMD EPYC).", "CCSD(T) in a triple-zeta basis, and MP2 in a quadruple-zeta one, in the DFT code, 2 runs (3 atoms): 6 to 7 s each on 4 vCPUs (AMD EPYC).", "search for the saddle point, with the learned potential OrbMol-v2 (6 atoms): 87 s on 4 vCPUs (AMD EPYC).", "PBE0-D3(BJ) saddle search and vibrations, in the DFT code (6 atoms): 155 s on 4 vCPUs (AMD EPYC)."]}